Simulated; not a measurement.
{"material": "amorphous Ta₀.₉La₀.₁O₂.₄ on monolayer MoS₂", "family": "amorphous insulators on monolayer channels", "design": {"channel": "MoS2", "host": "Ta", "guest": "La", "share": 0.1, "nitrogen": 0}, "what": "one periodic stack of amorphous Ta₀.₉La₀.₁O₂.₄ and monolayer MoS₂, with two interfaces", "formula": "La3Mo12Ta27H8O76S24", "method": "A stack is periodic, with one perfect trigonal prismatic sheet of 12 formula units between the two faces of a film of the insulator. The film was melted and quenched alone by the learned potential PET-MAD, with every mass set to 25 u, and four hydrogens on each face, which extra anions balance (two H₂O in an oxide). Restraints kept it within 21 Å, the anions apart, and each hydrogen on an anion near its face. That potential, with D3's dispersion, laid the sheet on the film and set the stack's height. Then r²SCAN+rVV10 relaxed its atoms for up to about eight steps at Γ, and r²SCAN at one other k-point lined up the sheet and the film's middle by the potentials at their atoms. The insulator's edges are medians over 6 cells of the glass alone, which PET-MAD quenched and r²SCAN relaxed. They are from PBE0 with 1/ε∞ of exact exchange, in one snapshot of PET-MAD's zero-point and 300 K vibrations. The sheet is cut from the 2H crystal, as r²SCAN+rVV10 relaxes that. Its edges are the free sheet's in HSE06, each moved as spin–orbit coupling moves r²SCAN's. The code is our DFT code, but for the crystal, the spin–orbit shifts and the glass's ε∞, which are VASP's.", "check_against_measurements": {"summary": "This method failed its check, against 20 barriers for holes by photoemission on MoS₂ and WS₂ of one or more layers. A change of insulator was 1.31 eV off (root mean square), where 0.5 was allowed and predicting no change gives 1.28. The values were 1.0 eV off, and the worst, one each of TiO₂ and ZnO, 2.5 eV. Three changes of channel on silica were 0.95 eV off, against 0.57. Six conduction edges by internal photoemission were from 0.4 eV too low to 1.4 eV too high. These figures are from before hydrogen was tethered to the anions in the melt. The channel's gap, which the barrier for electrons subtracts, is unchecked, as are the density, the permittivity and the bonds.", "properties": {}}, "caveats": ["The barriers rest on the dipoles of the film's faces, which the potential and the assumed amount of hydrogen set, and the standard errors leave that out. The potential feels no long-range field, and nothing keeps a film unpolarised. So a stack's barriers are for the film's middle, between faces whose own can differ by 2 eV. An insulator that is grown on a sheet may meet it quite differently, and its screening of the sheet's gap isn't included.", "A stack has a gap if r²SCAN gives it over 0.3 eV at its one k-point. The others are averaged in, and the mean is unsound if they are the majority.", "By our own rule, a cell is partly crystallised if its cations' strongest Bragg peak is over half a perfect crystal's. Glassy ones have 0.15 to 0.4 of it, and some lie between.", "The hybrid's gaps of these glasses can miss those of real films by about 2 eV either way. Silica's is 9.9 eV against a measured 8.9 (Afanas'ev and Stesmans, 2000).", "The quick quench leaves defects in some films, such as molecules of water, or silicon with under four anions."], "this_stack": {"electron_barrier_ev": 1.174, "hole_barrier_ev": 2.309, "r2scan_gap_at_one_k_point_ev": 2.123}, "mean_of_all_stacks": {"electron_barrier_ev": 1.237, "hole_barrier_ev": 2.247, "percent_with_a_gap": 100.0}, "partly_crystallised": false, "strongest_bragg_peak_of_the_cations": 0.266, "closest_pair_across_without_hydrogen": {"atoms": "S–O", "angstrom": 2.84}, "hydrogens_on_no_anion": 0, "oxygens_with_two_or_more_hydrogens": 1, "quench_ps": 14.7, "structure_from_learned_potential": {"lattice_angstrom": [[11.0, 0.0, 0.0], [-5.5, 9.526, 0.0], [0.0, 0.0, 24.413]], "sites_fractional": [["Mo", 0.1474, 0.6445, 0.0567], ["S", 0.8126, 0.3116, 0.9929], ["S", 0.815, 0.3111, 0.1202], ["Mo", 0.3141, 0.977, 0.0576], ["S", 0.9791, 0.6432, 0.9937], ["S", 0.9808, 0.6443, 0.1207], ["Mo", 0.1476, 0.1445, 0.0562], ["S", 0.8133, 0.809, 0.9927], ["S", 0.814, 0.8122, 0.1201], ["Mo", 0.3145, 0.4786, 0.0566], ["S", 0.9811, 0.1445, 0.9918], ["S", 0.9789, 0.1431, 0.1179], ["Mo", 0.4815, 0.8116, 0.0572], ["S", 0.1484, 0.4792, 0.9926], ["S", 0.1467, 0.4775, 0.1199], ["Mo", 0.4811, 0.3116, 0.0572], ["S", 0.1469, 0.9765, 0.9937], ["S", 0.1468, 0.9785, 0.1205], ["Mo", 0.647, 0.6444, 0.0573], ["S", 0.3153, 0.3118, 0.993], ["S", 0.313, 0.3113, 0.1203], ["Mo", 0.8126, 0.9767, 0.0553], ["S", 0.4822, 0.6461, 0.9936], ["S", 0.4803, 0.6447, 0.1208], ["Mo", 0.6476, 0.1442, 0.057], ["S", 0.3154, 0.8116, 0.9936], ["S", 0.314, 0.8105, 0.1209], ["Mo", 0.813, 0.4775, 0.0572], ["S", 0.4802, 0.1437, 0.9942], ["S", 0.4815, 0.1449, 0.121], ["Mo", 0.98, 0.8101, 0.057], ["S", 0.6472, 0.4788, 0.9938], ["S", 0.6471, 0.478, 0.1211], ["Mo", 0.9806, 0.3116, 0.0557], ["S", 0.6458, 0.9777, 0.9926], ["S", 0.6487, 0.9784, 0.1203], ["O", 0.7403, 0.5854, 0.7994], ["O", 0.2273, 0.5494, 0.2632], ["Ta", 0.2639, 0.3891, 0.8205], ["O", 0.0831, 0.4924, 0.5503], ["O", 0.7702, 0.8858, 0.3777], ["O", 0.8601, 0.8752, 0.4821], ["O", 0.3309, 0.5636, 0.7801], ["O", 0.7604, 0.6055, 0.4991], ["O", 0.0227, 0.1112, 0.4066], ["Ta", 0.1931, 0.6768, 0.5135], ["Ta", 0.0855, 0.293, 0.425], ["O", 0.4781, 0.6805, 0.6427], ["O", 0.7006, 0.0103, 0.4712], ["O", 0.2972, 0.7639, 0.5768], ["O", 0.3054, 0.866, 0.4798], ["O", 0.2504, 0.3077, 0.7452], ["Ta", 0.7296, 0.9009, 0.538], ["O", 0.9178, 0.3623, 0.286], ["Ta", 0.2108, 0.6266, 0.7511], ["O", 0.7667, 0.2558, 0.7337], ["Ta", 0.7495, 0.4388, 0.7692], ["O", 0.7619, 0.771, 0.5814], ["O", 0.5417, 0.0771, 0.833], ["O", 0.1325, 0.7565, 0.8828], ["O", 0.0585, 0.2669, 0.2209], ["O", 0.0231, 0.8972, 0.8127], ["Ta", 0.1157, 0.28, 0.6907], ["O", 0.5728, 0.7563, 0.4847], ["O", 0.776, 0.3962, 0.4577], ["O", 0.0743, 0.4354, 0.7375], ["Ta", 0.7285, 0.5255, 0.4279], ["Ta", 0.4254, 0.5611, 0.4583], ["O", 0.0508, 0.9554, 0.335], ["O", 0.7183, 0.4255, 0.3552], ["O", 0.8209, 0.7965, 0.6994], ["O", 0.3505, 0.8126, 0.7947], ["O", 0.3259, 0.1771, 0.3961], ["O", 0.4746, 0.6745, 0.3927], ["Ta", 0.7585, 0.2907, 0.3299], ["Ta", 0.9884, 0.2947, 0.5608], ["Ta", 0.1696, 0.8657, 0.8162], ["Ta", 0.5529, 0.9193, 0.8051], ["O", 0.8128, 0.5289, 0.6999], ["O", 0.3588, 0.5105, 0.8807], ["O", 0.2756, 0.0227, 0.6171], ["O", 0.3057, 0.1337, 0.5101], ["Ta", 0.7273, 0.2083, 0.4736], ["O", 0.9437, 0.1541, 0.7325], ["O", 0.2705, 0.7146, 0.6852], ["O", 0.3065, 0.0386, 0.7746], ["Ta", 0.1075, 0.3782, 0.2848], ["O", 0.5512, 0.2993, 0.7674], ["O", 0.7769, 0.2396, 0.5483], ["Ta", 0.9201, 0.7596, 0.5341], ["Ta", 0.8946, 0.2542, 0.789], ["O", 0.339, 0.0892, 0.282], ["O", 0.5946, 0.5235, 0.6449], ["O", 0.128, 0.1417, 0.6529], ["O", 0.5945, 0.8067, 0.8459], ["O", 0.0332, 0.6925, 0.5007], ["O", 0.6379, 0.9117, 0.7401], ["Ta", 0.424, 0.9792, 0.3135], ["Ta", 0.4197, 0.4902, 0.6123], ["Ta", 0.6123, 0.863, 0.4108], ["Ta", 0.4253, 0.8169, 0.6337], ["Ta", 0.7854, 0.6538, 0.6533], ["O", 0.2051, 0.2719, 0.3099], ["O", 0.2463, 0.4379, 0.6458], ["O", 0.3579, 0.8244, 0.2695], ["La", 0.3898, 0.1465, 0.6878], ["O", 0.0867, 0.3953, 0.3659], ["O", 0.862, 0.4049, 0.8192], ["O", 0.8639, 0.0684, 0.5675], ["O", 0.6035, 0.1484, 0.2931], ["O", 0.0866, 0.6927, 0.7746], ["O", 0.533, 0.1336, 0.4596], ["La", 0.7482, 0.0874, 0.6654], ["O", 0.952, 0.2797, 0.4764], ["O", 0.5961, 0.9092, 0.5865], ["O", 0.7817, 0.2088, 0.3912], ["O", 0.8999, 0.9901, 0.2444], ["O", 0.9266, 0.6775, 0.6028], ["O", 0.0731, 0.3117, 0.8334], ["Ta", 0.9521, 0.9007, 0.4069], ["O", 0.3301, 0.2661, 0.8418], ["O", 0.2938, 0.0137, 0.8762], ["O", 0.544, 0.4889, 0.4306], ["O", 0.2708, 0.3721, 0.4463], ["Ta", 0.2285, 0.1221, 0.3312], ["O", 0.131, 0.2511, 0.5511], ["O", 0.7793, 0.0869, 0.8222], ["Ta", 0.4457, 0.1825, 0.8322], ["O", 0.0473, 0.9474, 0.5571], ["O", 0.4952, 0.995, 0.6683], ["O", 0.9677, 0.2849, 0.638], ["O", 0.4254, 0.5268, 0.5382], ["O", 0.2663, 0.6005, 0.4648], ["O", 0.5427, 0.9454, 0.3637], ["O", 0.3778, 0.2977, 0.6118], ["O", 0.1134, 0.9327, 0.4429], ["O", 0.3082, 0.9476, 0.3728], ["Ta", 0.3261, 0.0338, 0.4509], ["O", 0.8625, 0.6997, 0.3972], ["Ta", 0.2069, 0.1189, 0.5766], ["O", 0.5796, 0.3097, 0.8836], ["La", 0.7912, 0.8248, 0.7922], ["H", 0.8647, 0.9194, 0.2161], ["H", 0.3089, 0.7188, 0.2655], ["H", 0.0025, 0.1644, 0.2246], ["H", 0.9285, 0.9524, 0.2744], ["H", 0.3054, 0.9782, 0.9108], ["H", 0.0671, 0.6573, 0.8801], ["H", 0.6596, 0.3041, 0.8962], ["H", 0.4278, 0.6091, 0.8764]]}, "structure_after_r2scan": {"lattice_angstrom": [[11.0, 0.0, 0.0], [-5.5, 9.526, 0.0], [0.0, 0.0, 24.413]], "sites_fractional": [["Mo", 0.1063, 0.6595, 0.0576], ["S", 0.7727, 0.3265, 0.9936], ["S", 0.774, 0.3268, 0.1213], ["Mo", 0.2726, 0.993, 0.0586], ["S", 0.9396, 0.6596, 0.9936], ["S", 0.9396, 0.6598, 0.1215], ["Mo", 0.1062, 0.1597, 0.0573], ["S", 0.7726, 0.8251, 0.993], ["S", 0.7732, 0.8274, 0.1209], ["Mo", 0.273, 0.4931, 0.0575], ["S", 0.9401, 0.1598, 0.9925], ["S", 0.9373, 0.1585, 0.1196], ["Mo", 0.4405, 0.8269, 0.0586], ["S", 0.1074, 0.4939, 0.993], ["S", 0.1059, 0.4925, 0.1213], ["Mo", 0.4396, 0.3268, 0.0577], ["S", 0.107, 0.993, 0.9936], ["S", 0.1052, 0.9933, 0.1219], ["Mo", 0.606, 0.6594, 0.0577], ["S", 0.2732, 0.3265, 0.9934], ["S", 0.2728, 0.3262, 0.1213], ["Mo", 0.7723, 0.9929, 0.0563], ["S", 0.4401, 0.6612, 0.9942], ["S", 0.4394, 0.6588, 0.1221], ["Mo", 0.6064, 0.1595, 0.0578], ["S", 0.275, 0.8274, 0.9951], ["S", 0.2725, 0.8257, 0.1224], ["Mo", 0.7726, 0.4933, 0.0575], ["S", 0.4386, 0.1589, 0.9947], ["S", 0.4403, 0.1604, 0.1221], ["Mo", 0.94, 0.8266, 0.0574], ["S", 0.6058, 0.4934, 0.9935], ["S", 0.6063, 0.4931, 0.1218], ["Mo", 0.9402, 0.3268, 0.0568], ["S", 0.6046, 0.9927, 0.9932], ["S", 0.6081, 0.9939, 0.1218], ["O", 0.7465, 0.5697, 0.7986], ["O", 0.248, 0.5471, 0.2643], ["Ta", 0.2741, 0.3793, 0.8203], ["O", 0.0984, 0.4913, 0.5506], ["O", 0.7854, 0.8856, 0.3778], ["O", 0.8742, 0.872, 0.482], ["O", 0.3458, 0.5532, 0.7781], ["O", 0.7757, 0.6038, 0.4984], ["O", 0.0411, 0.1109, 0.4097], ["Ta", 0.2084, 0.6747, 0.5115], ["Ta", 0.1076, 0.2935, 0.428], ["O", 0.4928, 0.6802, 0.6429], ["O", 0.7169, 0.0098, 0.4709], ["O", 0.3116, 0.7646, 0.5745], ["O", 0.321, 0.8583, 0.4746], ["O", 0.2616, 0.2963, 0.7443], ["Ta", 0.7436, 0.8981, 0.5377], ["O", 0.938, 0.3558, 0.2869], ["Ta", 0.2277, 0.621, 0.7504], ["O", 0.7787, 0.249, 0.7332], ["Ta", 0.7567, 0.4229, 0.7686], ["O", 0.7755, 0.7685, 0.581], ["O", 0.5493, 0.0648, 0.834], ["O", 0.1441, 0.7411, 0.8831], ["O", 0.0814, 0.265, 0.2205], ["O", 0.0296, 0.8793, 0.8146], ["Ta", 0.1269, 0.2791, 0.6904], ["O", 0.5867, 0.7568, 0.4838], ["O", 0.7888, 0.3944, 0.4579], ["O", 0.0885, 0.427, 0.7375], ["Ta", 0.7457, 0.5258, 0.4266], ["Ta", 0.4409, 0.5605, 0.4573], ["O", 0.0642, 0.9542, 0.3351], ["O", 0.7413, 0.4275, 0.3546], ["O", 0.8361, 0.7869, 0.7], ["O", 0.3639, 0.8023, 0.7939], ["O", 0.3477, 0.1767, 0.3952], ["O", 0.4878, 0.6759, 0.3924], ["Ta", 0.7761, 0.2894, 0.3287], ["Ta", 0.0005, 0.2938, 0.5597], ["Ta", 0.1784, 0.8523, 0.8173], ["Ta", 0.5671, 0.9115, 0.8051], ["O", 0.8205, 0.5151, 0.6992], ["O", 0.3568, 0.5019, 0.881], ["O", 0.2898, 0.0248, 0.6172], ["O", 0.3205, 0.1273, 0.5092], ["Ta", 0.7414, 0.2067, 0.4728], ["O", 0.9543, 0.1475, 0.7313], ["O", 0.2815, 0.7055, 0.6836], ["O", 0.3128, 0.0273, 0.7767], ["Ta", 0.1288, 0.3749, 0.2848], ["O", 0.5577, 0.284, 0.768], ["O", 0.7914, 0.2387, 0.5478], ["Ta", 0.934, 0.7566, 0.5344], ["Ta", 0.9063, 0.2453, 0.7893], ["O", 0.3529, 0.0839, 0.2787], ["O", 0.6064, 0.5192, 0.6445], ["O", 0.1426, 0.1416, 0.6519], ["O", 0.6056, 0.7969, 0.8459], ["O", 0.0488, 0.6912, 0.5006], ["O", 0.6505, 0.9032, 0.74], ["Ta", 0.4397, 0.9771, 0.3105], ["Ta", 0.4349, 0.4921, 0.6116], ["Ta", 0.627, 0.8644, 0.4103], ["Ta", 0.4368, 0.8149, 0.633], ["Ta", 0.7987, 0.6446, 0.6537], ["O", 0.2236, 0.2641, 0.3093], ["O", 0.2612, 0.4357, 0.6459], ["O", 0.3804, 0.8226, 0.2666], ["La", 0.3784, 0.1466, 0.6915], ["O", 0.1083, 0.387, 0.3664], ["O", 0.8724, 0.3945, 0.819], ["O", 0.8775, 0.0662, 0.5669], ["O", 0.6186, 0.1476, 0.2928], ["O", 0.1001, 0.6826, 0.7739], ["O", 0.5468, 0.1292, 0.4598], ["La", 0.7585, 0.0824, 0.6648], ["O", 0.9668, 0.2815, 0.4756], ["O", 0.6092, 0.9049, 0.5862], ["O", 0.7957, 0.2088, 0.391], ["O", 0.9016, 0.9919, 0.2477], ["O", 0.9396, 0.6725, 0.6024], ["O", 0.0822, 0.2981, 0.8328], ["Ta", 0.9671, 0.9007, 0.4068], ["O", 0.3437, 0.2608, 0.8424], ["O", 0.3007, 0.0024, 0.8777], ["O", 0.5634, 0.4942, 0.4285], ["O", 0.2947, 0.3679, 0.4467], ["Ta", 0.2468, 0.1153, 0.3307], ["O", 0.1413, 0.247, 0.5475], ["O", 0.7879, 0.0785, 0.8221], ["Ta", 0.4547, 0.17, 0.8343], ["O", 0.0626, 0.9452, 0.5562], ["O", 0.5059, 0.9892, 0.6686], ["O", 0.9812, 0.2817, 0.6373], ["O", 0.4403, 0.5295, 0.5375], ["O", 0.2729, 0.587, 0.4633], ["O", 0.5556, 0.9463, 0.3639], ["O", 0.3884, 0.2981, 0.6086], ["O", 0.1294, 0.9309, 0.4426], ["O", 0.3201, 0.9471, 0.3691], ["Ta", 0.3401, 0.0299, 0.4487], ["O", 0.8819, 0.7004, 0.3972], ["Ta", 0.2219, 0.1191, 0.5747], ["O", 0.592, 0.2997, 0.8837], ["La", 0.7976, 0.806, 0.7933], ["H", 0.8532, 0.917, 0.2214], ["H", 0.3285, 0.7164, 0.265], ["H", 0.0162, 0.1631, 0.2231], ["H", 0.9377, 0.9559, 0.2757], ["H", 0.3115, 0.9632, 0.9117], ["H", 0.0711, 0.6439, 0.8811], ["H", 0.6739, 0.2989, 0.8975], ["H", 0.4292, 0.5997, 0.8786]]}, "definitions": "The barrier for holes is the channel's valence edge less the insulator's, and that for electrons is the insulator's conduction edge less the channel's. By our own rule, the glass's valence edge passes over one filled level for every 20 anions, which in oxides usually puts it 0.2 to 0.7 eV under the highest, and with nitrogen can put it further. Its conduction edge passes over up to as many empty levels that are spread over fewer than ten atoms.", "run_times": ["r²SCAN and HSE06 on the channel in our DFT code, 2 runs (3 to 12 atoms): 8 to 30 s each on 16 vCPUs (AMD EPYC, Intel Xeon).", "melt, quench and vibrations of the glass with PET-MAD, 6 runs (102 atoms): 1,970 to 2,643 s each on 4 vCPUs (AMD EPYC).", "r²SCAN relaxation of the glass in our DFT code, 6 runs (102 atoms): 142 to 890 s each on 16 vCPUs (AMD EPYC, Intel Xeon).", "levels of the glass in our DFT code, once with HSE06 and twice with dielectric-dependent PBE0, 6 runs (102 atoms): 246 to 553 s each on 16 vCPUs (AMD EPYC).", "melt and quench of the film with PET-MAD, 16 runs (114 atoms): 677 to 2,527 s each on 4 vCPUs (AMD EPYC, Intel Xeon).", "relaxation of the sheet on the film with PET-MAD and D3, 16 runs (150 atoms): 354 to 750 s each on 4 vCPUs (AMD EPYC).", "r²SCAN+rVV10 relaxation of the stack in our DFT code, 16 runs (150 atoms): 63 to 152 s each on 16 vCPUs (AMD EPYC, Intel Xeon)."]}